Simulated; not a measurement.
{"formula": "LaMnGe3", "space_group": "P6_3/mmc", "property": "plasma frequency and Fermi velocity", "method": {"name": "r²SCAN", "program": "The DFT code and BoltzTraP2 26.3.1", "known_error": "In our tests on 28 metals, its plasma frequencies missed the measured ones by 13% in the median and were mostly too high, most of all in the magnets Fe and FeSn, at 1.7 and 2.6 times the measured."}, "notes": ["BoltzTraP2 interpolated the bands from 576 irreducible k-points. The sums over the Fermi surface are at 300 K, without spin–orbit coupling. The plasma frequency is Drude's, unscreened. All electrons are taken to have one mean free path λ, which isn't calculated. Correlations that make electrons heavier are left out.", "These are the figures of the magnetic order that is given, and can change much with that order.", "The remaining notes are on the crystal's structure and ground state.", "r²SCAN can give a metal moments that are too large, or that the real one lacks, and can choose the wrong order."], "caution": "The crystal's structure or ground state is in some doubt; see the notes after the results.", "values": {"plasma_frequency_eV": 3.68, "rms_fermi_velocity_1e5_m_per_s": 5.07, "resistivity_times_mean_free_path_1e-16_ohm_m2": 20.3, "lowest_plasma_frequency_eV": 3.1, "highest_plasma_frequency_eV": 4.61, "resistivity_times_mean_free_path_along_best_axis_1e-16_ohm_m2": 13.4, "resistivity_times_mean_free_path_along_worst_axis_1e-16_ohm_m2": 27.2, "spin_polarisation_of_current_percent": 38}, "structure": {"cell": {"a": 6.235, "c": 5.969}, "sites": [["La", "2c", "1/3", "2/3", 0.25], ["Mn", "2a", 0, 0, 0], ["Ge", "6h", 0.8041, 0.6082, 0.25]], "relaxed_in": "r²SCAN", "starting_structure": "a calculated one from the Alexandria database"}, "ground_state": {"method": "r²SCAN", "program": "dft", "energy_above_hull_meV_per_atom": 50, "magnetic_order": "ferromagnetic"}, "notes_on_the_results": {"notes": ["The plasma frequency is 3.10 eV in the ab plane and 4.61 along c, with a root mean square of 3.68.", "The resistivity times λ is 27.2 × 10⁻¹⁶ Ω m² in the ab plane and 13.4 along c, with a harmonic mean of 20.3.", "The mean plasma frequency is 3.05 eV for the majority spin and 2.05 eV for the minority spin, which add in squares. In these sums the two spins have 0.30 and 0.11 states per eV and atom, with root-mean-square velocities of 4.92 and 5.45 × 10⁵ m/s. With one relaxation time, the current's spin polarisation is 38%, in favour of the majority spin.", "The remaining notes are on the crystal's structure and ground state.", "Learned potentials relaxed some other structures of this formula and put them higher, and DFT didn't calculate them, so one may still be lower."]}, "run_times": {"this_property": ["r²SCAN single point with band energies, 7 runs (10 atoms, 576 k-points, spin-polarised): from 12 s (bands at 243 k-points) to 34 s (bands at 320 k-points) on 16 vCPUs, summing to 2.4 min.", "BoltzTraP2, band interpolation and Boltzmann transport, 4 runs (10 atoms, 10 bands): from 6 s (96 irreducible k-points) to 13 s (576 irreducible k-points) on 4 vCPUs (AMD EPYC), summing to 42 s.", "Together these used 41 vCPU-minutes."]}}